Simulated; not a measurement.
{"reaction": "Fe(nacnac)2 → Fe(nacnac) + nacnac", "what": "Loss of nacnac from bis(N,N'-dimethyl-2,4-pentanediiminato)iron as a radical, in the gas", "ligands": {"nacnac": "N,N'-dimethyl-2,4-pentanediiminato"}, "about": "Each species is calculated as one uncharged molecule in vacuum, in its lowest form found, whatever its form in a real solid, liquid or vapour. Molecules are chosen to fill series, and some have never been made.", "series": ["Loss of nacnac from M(nacnac)2 as a radical, in the gas", "Loss of X from FeX2 as a radical, in the gas"], "method": {"program": "The DFT code, in Gaussian basis sets, with all electrons and scalar relativity (X2C).", "structures": "Shapes, conformers and spins were searched with the learned potential OrbMol-v2. The lowest few of each spin were then relaxed in PBE0-D3(BJ), which also gave the harmonic vibrations. That used x2c-TZVPPall on C and H, and the energies' basis on other atoms.", "energies": "Single points on those structures, each with a search for lower electronic states, in x2c-TZVPPall (quadruple zeta from K on) with added diffuse functions, and with no counterpoise correction. Open shells are unrestricted, and so is a singlet where that lowers it. Each species has the spin that is lowest in ωB97M-V, which is the main method. ωB97M(2) is a double hybrid. Its second-order term can fail badly for a partly filled d shell, above all in the first row.", "thermal_terms": "An ideal gas at 1 bar, of rigid rotors with PBE0-D3(BJ)'s unscaled harmonic vibrations. The entropy of modes under about 100 cm⁻¹ is damped by Grimme's formula. Only one conformer counts, so entropies and free energies of floppy molecules are rough. All the methods share these terms, and the spin–orbit shift.", "charges_and_bond_orders": "Intrinsic charges and spin populations come from the DFT code's own form of intrinsic atomic orbitals, and bond orders are Wiberg–Mayer indices in similar orbitals.", "spin_orbit_coupling": "Only degenerate radicals' first-order lowering is counted, from their PBE0 orbitals, or for a free atom from the DFT code's built-in PBE atom."}, "check_against_measurements": "This reaction counts as unchecked, as the check had too few cases like it. On 30 measured transition metals' bond enthalpies (nearly all to F, Cl or methyl, and none of them to Zr or Hf), ωB97M-V is off by a mean of 18 kJ/mol (4.8%), and passes the marks that were set beforehand.", "check_of_the_search": "Of 139 random reactions that were searched again, with 2.5 times the effort and other random starts, 0 of 263 species and 2 of 32 saddles came out over 4 kJ/mol lower. The largest fall in a barrier was 41 kJ/mol (13%). The reaction enthalpies moved by a mean of 0.1 kJ/mol (0.04%). That leaves out 1 whose repeat hadn't ended.", "doubts": ["Some of these results are doubtful; see the notes after them."], "products_less_reactants": {"enthalpy_at_298_K_kJ_per_mol": {"ωB97M-V": 429.9, "PBE0-D3(BJ)": 445.5, "r²SCAN-D4": 442.9, "ωB97M(2)": 436.9}, "agreement": "The 4 values agree on its sign. They span 16 kJ/mol, or 4% of ωB97M-V's.", "its_parts_kJ_per_mol": {"ωB97M-V electronic energy": 440.5, "spin–orbit shift": 0.0, "PBE0-D3(BJ) zero-point energy": -11.2, "heating to 298 K": 0.5}, "PBE0-D3(BJ)_entropy_at_298_K_J_per_mol_K": 217, "ωB97M-V_Gibbs_energy_at_1_bar_kJ_per_mol": {"298 K": 365, "500 K": 320, "700 K": 275}, "D3(BJ)_dispersion's_part_of_PBE0's_value_kJ_per_mol": 29.5}, "the_broken_bond_in_PBE0-D3(BJ)": {"ligand": "nacnac", "binds": "by 2 of its 2 possible donor atoms", "distances_Å": {"Fe–N": [1.995, 1.995]}, "sum_of_those_bonds'_orders": 0.73, "ligand's_intrinsic_charge_e": -0.66, "ligand's_Bader_charge_e": -0.68, "electronic_energy_to_part_the_unrelaxed_fragments_kJ_per_mol": 522, "their_relaxation_afterwards_kJ_per_mol": {"the rest": -26, "the ligand": -41}}, "ceilings_on_the_rate": {"method": "A rough ceiling, as no path was searched: the equilibrium constant, times the rate at which the two products would rejoin if every collision of hard spheres 5 Å across did so, and at most kT/h. A barrier to rejoining, a change of spin or the need to line up makes the real rate lower, perhaps by powers of ten. It's the forward rate alone, in the high-pressure limit, so a small molecule at a reactor's pressure can be far slower, and a surface far faster. The rates aren't checked against measurements, and an error of 10 kJ/mol changes one 8-fold at 300 °C. The methods share their entropies, whose error can be tenfold too, and isn't in the spread.", "200 °C": {"log10_of_the_rate_per_s": {"ωB97M-V": -26.3, "PBE0-D3(BJ)": -28.0, "r²SCAN-D4": -27.7, "ωB97M(2)": -27.1}, "spread_across_methods_in_powers_of_ten": 1.7, "in_ωB97M-V": {"set_by": "the products' parting", "ΔH_kJ_per_mol": 428, "log10_of_the_prefactor_of_exp(−ΔH/RT)_per_s": 21.0}}, "300 °C": {"log10_of_the_rate_per_s": {"ωB97M-V": -18.0, "PBE0-D3(BJ)": -19.4, "r²SCAN-D4": -19.2, "ωB97M(2)": -18.7}, "spread_across_methods_in_powers_of_ten": 1.4, "in_ωB97M-V": {"set_by": "the products' parting", "ΔH_kJ_per_mol": 427, "log10_of_the_prefactor_of_exp(−ΔH/RT)_per_s": 20.9}}, "400 °C": {"log10_of_the_rate_per_s": {"ωB97M-V": -12.2, "PBE0-D3(BJ)": -13.4, "r²SCAN-D4": -13.2, "ωB97M(2)": -12.7}, "spread_across_methods_in_powers_of_ten": 1.2, "in_ωB97M-V": {"set_by": "the products' parting", "ΔH_kJ_per_mol": 426, "log10_of_the_prefactor_of_exp(−ΔH/RT)_per_s": 20.8}}}, "species": [{"species": "Fe(nacnac)2", "name": "bis(N,N'-dimethyl-2,4-pentanediiminato)iron", "formula": "C14H26FeN4", "spin": "quintet", "⟨S²⟩_in_ωB97M-V": 6.028, "spins_tried": ["singlet", "triplet", "quintet"], "electronic_energies_of_other_low_spins_over_this_one_kJ_per_mol": {"triplet": {"ωB97M-V": 28.4, "PBE0-D3(BJ)": 44.9, "r²SCAN-D4": 17.4, "ωB97M(2)": -9.0}, "broken-symmetry singlet (a mixture of spins, with ⟨S²⟩ = 0.97 in ωB97M-V)": {"ωB97M-V": 72.7, "PBE0-D3(BJ)": 81.2, "r²SCAN-D4": 33.4, "ωB97M(2)": 22.9}}, "starts_relaxed": {"by the learned potential": 74, "by DFT, until clearly higher": 4}, "in_PBE0-D3(BJ)": {"bonds_to_the_centre": [{"ligand": "nacnac", "count": 2, "binds": "by 2 of its 2 possible donor atoms", "distances_Å": {"Fe–N": [1.995, 1.995]}, "sum_of_those_bonds'_orders": 0.73, "ligand's_intrinsic_charge_e": -0.66}], "angles_degrees": {"N–Fe–N": [94, 117, 118]}, "centre's_charge_e": {"intrinsic": 1.3, "Bader": 1.36}, "centre's_intrinsic_spin_population": 3.69, "dipole_moment_D": 0.0, "highest_filled_level_eV": -4.68, "orbital_gap_eV": 4.29, "zero_point_energy_kJ_per_mol": 1015.7, "entropy_at_298_K_J_per_mol_K": 672, "strongest_harmonic_infrared_bands_[cm⁻¹,km/mol]": [[1426, 363], [1540, 757], [1581, 327], [1607, 372], [3002, 322]], "atoms_Å": "Fe 0.000 0.000 0.000; C 3.066 -2.941 0.922; C 2.373 -1.709 0.410; N 1.074 -1.569 0.605; C 0.348 -2.605 1.305; C 3.170 -0.767 -0.256; C 2.797 0.458 -0.829; C 3.889 1.260 -1.481; N 1.563 0.928 -0.823; C 1.289 2.204 -1.445; H 2.953 -3.034 2.005; H 4.128 -2.915 0.690; H 2.639 -3.844 0.481; H 0.397 -3.573 0.792; H 0.712 -2.755 2.328; H -0.704 -2.323 1.370; H 4.218 -1.019 -0.338; H 4.846 0.749 -1.407; H 3.671 1.433 -2.538; H 3.986 2.243 -1.014; H 0.226 2.429 -1.347; H 1.528 2.210 -2.515; H 1.843 3.027 -0.978; C -3.032 1.975 2.411; C -2.354 1.213 1.305; N -1.055 0.990 1.375; C -0.312 1.484 2.513; C -3.168 0.778 0.249; C -2.812 0.054 -0.899; C -3.919 -0.270 -1.864; N -1.582 -0.346 -1.165; C -1.328 -1.088 -2.380; H -2.906 1.469 3.371; H -4.097 2.080 2.216; H -2.602 2.973 2.521; H -0.358 2.576 2.603; H -0.663 1.060 3.461; H 0.738 1.210 2.402; H -4.214 1.036 0.330; H -4.019 -1.350 -1.997; H -3.715 0.153 -2.851; H -4.870 0.122 -1.512; H -0.266 -1.331 -2.434; H -1.580 -0.517 -3.282; H -1.883 -2.032 -2.420"}}, {"species": "Fe(nacnac)", "name": "(N,N'-dimethyl-2,4-pentanediiminato)iron", "formula": "C7H13FeN2", "spin": "quartet", "⟨S²⟩_in_ωB97M-V": 3.994, "spins_tried": ["doublet", "quartet", "sextet"], "electronic_energies_of_other_low_spins_over_this_one_kJ_per_mol": {"sextet": {"ωB97M-V": 23.4, "PBE0-D3(BJ)": -5.4, "r²SCAN-D4": 5.5, "ωB97M(2)": 17.0}}, "starts_relaxed": {"by the learned potential": 58, "by DFT, until clearly higher": 3}, "in_PBE0-D3(BJ)": {"bonds_to_the_centre": [{"ligand": "nacnac", "count": 1, "binds": "by 2 of its 2 possible donor atoms", "distances_Å": {"Fe–N": [1.924, 1.924]}, "sum_of_those_bonds'_orders": 0.85, "ligand's_intrinsic_charge_e": -0.57}], "angles_degrees": {"N–Fe–N": [111]}, "centre's_charge_e": {"intrinsic": 0.57, "Bader": 0.62}, "centre's_intrinsic_spin_population": 2.88, "dipole_moment_D": 1.54, "highest_filled_level_eV": -3.75, "orbital_gap_eV": 2.68, "zero_point_energy_kJ_per_mol": 508.1, "entropy_at_298_K_J_per_mol_K": 453, "strongest_harmonic_infrared_bands_[cm⁻¹,km/mol]": [[1422, 329], [1526, 425], [1567, 184], [1594, 253], [3010, 156]], "atoms_Å": "Fe 0.000 0.000 0.000; C 2.841 2.997 0.472; C 2.018 1.814 0.041; N 0.903 1.546 0.707; C 0.511 2.387 1.817; C 2.521 1.086 -1.056; C 2.071 -0.054 -1.753; C 2.941 -0.507 -2.893; N 0.967 -0.740 -1.490; C 0.633 -1.895 -2.296; H 3.159 2.889 1.512; H 2.256 3.918 0.414; H 3.725 3.110 -0.149; H 0.344 3.427 1.513; H 1.255 2.390 2.621; H -0.422 2.015 2.236; H 3.448 1.485 -1.444; H 3.810 0.135 -3.007; H 2.382 -0.504 -3.832; H 3.285 -1.532 -2.734; H 1.399 -2.676 -2.244; H 0.488 -1.639 -3.351; H -0.299 -2.326 -1.933"}}, {"species": "nacnac", "name": "the neutral radical of the N,N'-dimethyl-2,4-pentanediiminato ligand", "formula": "C7H13N2", "smiles": "C[N]C(C)=CC(C)=NC", "spin": "doublet", "⟨S²⟩_in_ωB97M-V": 0.799}], "notes_on_the_results": {"doubts": ["The methods disagree on the spin of Fe(nacnac)2: the triplet is lower in ωB97M(2). Every value is for the quintet.", "The methods disagree on the spin of Fe(nacnac): the sextet is lower in PBE0-D3(BJ). Every value is for the quartet."]}, "run_times": ["search over shapes, conformers and spins, with the learned potential OrbMol-v2, 3 runs (22 to 45 atoms): 84 to 1,109 s each on 4 vCPUs (AMD EPYC, Intel Xeon).", "PBE0-D3(BJ) relaxations and vibrations, in the DFT code (45 atoms): 22,796 s on 16 vCPUs (AMD EPYC).", "single points in four functionals, with PBE0's charges and bond orders, in the DFT code, 3 runs (45 atoms): 967 to 1,538 s each on 16 vCPUs (AMD EPYC, Intel Xeon).", "PBE0-D3(BJ) relaxations and vibrations, in the DFT code, 2 runs (22 to 23 atoms): 94 to 2,072 s each on 8 vCPUs (AMD EPYC).", "single points in four functionals, with PBE0's charges and bond orders, in the DFT code, 3 runs (22 to 23 atoms): 58 to 1,517 s each on 8 vCPUs (AMD EPYC).", "PBE0-D3(BJ) single points of the two unrelaxed fragments, in the DFT code (23 atoms): 37 s on 16 vCPUs (AMD EPYC)."]}